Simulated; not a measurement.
{"formula": "CaLa4Y", "space_group": "P4/mmm", "property": "Bader charges", "method": {"name": "r²SCAN, with Bader's analysis of the density", "program": "our DFT code", "known_error": "In our tests on over 100 crystals, our DFT code's and VASP's mean charges of an element differed by 0.01 e in the median, and by about 0.3 e at most, in perchlorates, where our DFT code's match a calculation with all the electrons."}, "notes": ["Sites are numbered by element in the order of the structure's list, and are given only where an element's atoms differ by 0.05 e or more.", "A Bader charge is not an oxidation state: in a salt it's usually smaller, and in an alloy it also counts how the atoms share the space.", "Our own script averages the atoms' charges, and gives any maximum of the density on a bond between two like atoms of a non-metal or metalloid to those atoms.", "The remaining notes are on the crystal's structure and ground state.", "r²SCAN can give a metal moments that are too large, or that the real one lacks, and can choose the wrong order."], "caution": "Some of these results are doubtful; see the notes after them.", "structure": {"cell": {"a": 3.775, "c": 16.091}, "sites": [["Ca", "1a", 0, 0, 0], ["La", "2g", 0, 0, 0.3384], ["La", "2h", 0.5, 0.5, 0.1819], ["Y", "1d", 0.5, 0.5, 0.5]], "relaxed_in": "r²SCAN", "starting_structure": "a calculated one from the Alexandria database"}, "values": {"mean_charges_e": null}, "ground_state": {"method": "r²SCAN", "program": "our DFT code", "energy_above_hull_meV_per_atom": 25, "magnetic_order": "antiferromagnetic"}, "notes_on_the_results": {"notes": ["A run for this analysis departs from the ground state's: a moment differs by 0.59 μB. So one of the two isn't converged, or they are in different states. For that reason its figures, which follow, don't count as the crystal's values.", "Bader charges, in e, as each element's mean: Ca +0.86, La −0.21 and Y −0.01.", "Where an element's atoms differ, their charges by site are: La1 +0.00 and La2 −0.43.", "The atoms' regions have mean volumes, in Å³, of: Ca 24.6, La 42.2 and Y 35.8."]}, "run_times": {"this_property": ["Our DFT code, r²SCAN single point with Bader charges, 2 runs (12 atoms, 196 k-points, spin-polarised): 70 to 72 s each on 16 vCPUs (AMD EPYC)."]}}